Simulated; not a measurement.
{"material": "amorphous BScO₃ on GaN", "family": "amorphous insulators on GaN and silicon carbide", "design": {"channel": "GaN", "host": "B", "guest": "Sc", "share": 0.5, "nitrogen": 0}, "what": "one cell of amorphous BScO₃", "formula": "Sc24B24O72", "method": "Quenched from the melt with the learned potential PET-MAD, which also gave the vibrations, and relaxed with its cell in r²SCAN (our DFT code). The gap with vibrations is from one snapshot, so its difference from the gap at rest is noisy. A gap is at Γ. It passes over one filled level for every 20 anions, and up to as many empty ones that are spread over fewer than ten atoms. The optical permittivity is from r²SCAN in VASP.", "check_against_measurements": {"summary": "Barriers for holes were compared with 18 photoemission values from three groups, mostly of simple oxides on GaN. A change of insulator within one group's values was 0.63 eV off, against 1.03 eV for predicting no change, but among the metal oxides alone it was hardly better than predicting no change. Barriers for electrons failed the same check (1.6 eV off, no better than no change), and oxynitrides, the interface's own dipole and the other properties are unchecked.", "properties": {"barrier for holes": {"bar": "missed, with an error in a change of 0.63 eV, where 0.5 was allowed and predicting no change gives 1.03", "least_change_taken_as_resolved": "0.65 eV"}}, "failed": {"barrier for electrons": "an error in a change of 1.63 eV, against a bar of 0.50 and 1.60 for predicting no change"}}, "known_limit": "Against 12 measured cases on GaN and SiC, ten of this method's conduction edges were within about 0.8 eV, as often high as low. MgO's was about 3 eV too low, and that of an oxide of Al and Ti 1.5 eV too high. So a change in the barrier for electrons between insulators was no better than predicting none.", "caveats": ["By our own rule, a cell is partly crystallised if its cations' strongest Bragg peak is over half a perfect crystal's. Glassy ones have 0.15 to 0.4 of it, and some lie between.", "The hybrid's gaps of these glasses can miss those of real films by about 2 eV either way. Silica's is 9.9 eV against a measured 8.9 (Afanas'ev and Stesmans, 2000), and MgO's barriers on GaN are 2.3 eV for holes and 0.1 for electrons, against a measured 1.2 and 2.8 (Supardan and colleagues, 2019)."], "quench_ps": 14.7, "partly_crystallised": false, "density_g_cm3": 2.559, "optical_permittivity_zz": 2.924, "gap_ev": {"r2scan": 4.794, "hse06": 6.078, "dielectric_dependent_pbe0": 7.78, "dielectric_dependent_pbe0_with_vibrations": 7.595}, "cations": {"B": {"anions_around": 3.042, "median_bond_angstrom": 1.371}, "Sc": {"anions_around": 5.792, "median_bond_angstrom": 2.122}}, "largest_force_left_ev_angstrom": 0.036, "structure_from_learned_potential": {"lattice_angstrom": [[11.781, 0.0, 0.0], [0.0, 11.781, 0.0], [0.0, 0.0, 11.781]], "sites_fractional": [["O", 0.8933, 0.8602, 0.8536], ["O", 0.9842, 0.4049, 0.6716], ["O", 0.9208, 0.6666, 0.6646], ["O", 0.529, 0.8566, 0.0654], ["O", 0.4217, 0.2548, 0.3653], ["B", 0.8936, 0.0307, 0.584], ["B", 0.7512, 0.2415, 0.8683], ["O", 0.6214, 0.1723, 0.545], ["O", 0.6401, 0.9692, 0.5796], ["Sc", 0.6758, 0.8915, 0.1225], ["O", 0.8576, 0.119, 0.1844], ["O", 0.8125, 0.0441, 0.8289], ["B", 0.4744, 0.3064, 0.0894], ["O", 0.3428, 0.8348, 0.9903], ["B", 0.7958, 0.0636, 0.9486], ["O", 0.9238, 0.2543, 0.3848], ["B", 0.0361, 0.675, 0.6566], ["O", 0.4015, 0.6497, 0.7148], ["O", 0.3097, 0.6944, 0.1974], ["B", 0.8132, 0.8082, 0.2747], ["B", 0.6386, 0.7544, 0.8125], ["Sc", 0.7538, 0.318, 0.3798], ["B", 0.5954, 0.48, 0.5994], ["Sc", 0.273, 0.9239, 0.8578], ["B", 0.6658, 0.6891, 0.6015], ["O", 0.6086, 0.3732, 0.6432], ["O", 0.7125, 0.7775, 0.9032], ["O", 0.8183, 0.312, 0.8069], ["B", 0.6136, 0.0601, 0.5184], ["O", 0.2459, 0.5448, 0.5768], ["Sc", 0.2631, 0.5551, 0.7547], ["O", 0.1063, 0.6303, 0.7376], ["O", 0.5785, 0.0265, 0.4051], ["Sc", 0.9045, 0.8058, 0.5235], ["O", 0.3025, 0.3566, 0.533], ["B", 0.4992, 0.3228, 0.3109], ["Sc", 0.8593, 0.5116, 0.6095], ["O", 0.8908, 0.6737, 0.9185], ["O", 0.2502, 0.5811, 0.9287], ["O", 0.8914, 0.9446, 0.6727], ["B", 0.3601, 0.9343, 0.4236], ["B", 0.6265, 0.076, 0.3111], ["Sc", 0.0538, 0.634, 0.9055], ["Sc", 0.0085, 0.1649, 0.2752], ["O", 0.5246, 0.7746, 0.8234], ["Sc", 0.2545, 0.4155, 0.9671], ["O", 0.0554, 0.447, 0.9372], ["O", 0.1243, 0.4292, 0.4685], ["O", 0.0351, 0.043, 0.1432], ["O", 0.0951, 0.2079, 0.8153], ["Sc", 0.7042, 0.1852, 0.1416], ["O", 0.9298, 0.558, 0.4614], ["Sc", 0.734, 0.2471, 0.6528], ["B", 0.2604, 0.688, 0.2982], ["Sc", 0.0398, 0.9115, 0.9969], ["O", 0.1789, 0.2331, 0.2843], ["O", 0.4229, 0.8486, 0.4408], ["O", 0.0728, 0.7283, 0.5579], ["O", 0.352, 0.8406, 0.7412], ["O", 0.651, 0.2066, 0.8192], ["Sc", 0.2537, 0.2397, 0.681], ["B", 0.8072, 0.4377, 0.1934], ["O", 0.6189, 0.0325, 0.2052], ["Sc", 0.2302, 0.7237, 0.0537], ["O", 0.2969, 0.0184, 0.4057], ["O", 0.0085, 0.5533, 0.281], ["O", 0.7446, 0.3416, 0.1955], ["O", 0.702, 0.8344, 0.3004], ["O", 0.8805, 0.1441, 0.6072], ["O", 0.0291, 0.2984, 0.1722], ["Sc", 0.9918, 0.2847, 0.536], ["O", 0.1104, 0.8352, 0.1249], ["O", 0.125, 0.0244, 0.9065], ["O", 0.5824, 0.3655, 0.3811], ["Sc", 0.0266, 0.468, 0.112], ["B", 0.1564, 0.113, 0.8391], ["O", 0.7451, 0.7502, 0.5276], ["O", 0.4385, 0.9916, 0.9337], ["B", 0.8303, 0.7633, 0.8889], ["O", 0.4915, 0.3478, 0.1973], ["O", 0.6887, 0.0241, 0.9954], ["O", 0.5492, 0.2178, 0.0568], ["O", 0.6891, 0.7176, 0.7178], ["O", 0.791, 0.1926, 0.9685], ["B", 0.4437, 0.8915, 0.9998], ["B", 0.1455, 0.3062, 0.1986], ["O", 0.8081, 0.3564, 0.5425], ["Sc", 0.9916, 0.3405, 0.8232], ["B", 0.9186, 0.5308, 0.3499], ["B", 0.9272, 0.0614, 0.1139], ["B", 0.4278, 0.7563, 0.758], ["O", 0.8427, 0.814, 0.1604], ["O", 0.379, 0.1792, 0.5863], ["O", 0.6856, 0.1734, 0.3187], ["Sc", 0.4037, 0.6403, 0.5331], ["B", 0.2244, 0.4396, 0.5249], ["O", 0.8596, 0.4848, 0.1072], ["O", 0.6842, 0.5583, 0.5985], ["Sc", 0.4821, 0.3046, 0.5305], ["O", 0.1482, 0.7243, 0.3198], ["O", 0.8903, 0.0166, 0.0117], ["O", 0.5553, 0.7172, 0.5561], ["O", 0.0765, 0.6276, 0.0789], ["O", 0.3028, 0.6329, 0.3931], ["B", 0.8623, 0.9511, 0.785], ["Sc", 0.1198, 0.6052, 0.4426], ["O", 0.1402, 0.2016, 0.5527], ["O", 0.8203, 0.4788, 0.3097], ["O", 0.2609, 0.0983, 0.7888], ["Sc", 0.0142, 0.7317, 0.2089], ["O", 0.1981, 0.3886, 0.1361], ["O", 0.4918, 0.4971, 0.5502], ["Sc", 0.5559, 0.11, 0.9286], ["Sc", 0.2744, 0.1928, 0.4364], ["Sc", 0.6128, 0.8478, 0.4594], ["O", 0.4002, 0.3455, 0.0134], ["O", 0.912, 0.9779, 0.4843], ["O", 0.1353, 0.796, 0.9085], ["O", 0.2621, 0.3877, 0.7905], ["O", 0.8989, 0.7766, 0.3477]]}, "structure_after_r2scan": {"lattice_angstrom": [[11.693, -0.012, -0.35], [-0.012, 11.715, -0.064], [-0.35, -0.064, 11.808]], "sites_fractional": [["O", 0.9038, 0.8604, 0.8453], ["O", 0.9836, 0.4054, 0.6735], ["O", 0.9249, 0.6694, 0.6654], ["O", 0.5422, 0.8344, 0.0648], ["O", 0.4123, 0.2519, 0.3695], ["B", 0.8976, 0.0366, 0.5837], ["B", 0.7506, 0.2373, 0.8657], ["O", 0.6189, 0.1736, 0.5405], ["O", 0.638, 0.97, 0.5724], ["Sc", 0.6837, 0.8963, 0.1198], ["O", 0.8461, 0.1005, 0.1828], ["O", 0.8021, 0.0365, 0.8242], ["B", 0.4676, 0.2903, 0.0832], ["O", 0.3521, 0.8143, 0.9865], ["B", 0.7882, 0.0584, 0.9437], ["O", 0.9189, 0.2543, 0.3828], ["B", 0.0407, 0.6777, 0.6589], ["O", 0.4092, 0.6546, 0.7188], ["O", 0.3139, 0.7029, 0.2117], ["B", 0.8185, 0.8113, 0.2786], ["B", 0.6473, 0.7684, 0.8092], ["Sc", 0.749, 0.3201, 0.3728], ["B", 0.5999, 0.4841, 0.6016], ["Sc", 0.2764, 0.9173, 0.8643], ["B", 0.6693, 0.6966, 0.6011], ["O", 0.6164, 0.3776, 0.6452], ["O", 0.7229, 0.7894, 0.9031], ["O", 0.8194, 0.3076, 0.8079], ["B", 0.6106, 0.0614, 0.5105], ["O", 0.2456, 0.5469, 0.5825], ["Sc", 0.2712, 0.5598, 0.7618], ["O", 0.1127, 0.6321, 0.7412], ["O", 0.5733, 0.0277, 0.3956], ["Sc", 0.907, 0.8104, 0.5251], ["O", 0.3029, 0.3583, 0.5378], ["B", 0.4927, 0.3096, 0.3121], ["Sc", 0.8609, 0.5144, 0.6037], ["O", 0.8992, 0.6833, 0.9309], ["O", 0.2478, 0.5797, 0.9347], ["O", 0.8958, 0.9506, 0.6711], ["B", 0.3514, 0.9341, 0.422], ["B", 0.6203, 0.0754, 0.3028], ["Sc", 0.0584, 0.6345, 0.9053], ["Sc", 0.9986, 0.1653, 0.2735], ["O", 0.534, 0.7923, 0.8165], ["Sc", 0.2425, 0.4122, 0.9675], ["O", 0.052, 0.4477, 0.9366], ["O", 0.1198, 0.4287, 0.4726], ["O", 0.031, 0.0436, 0.1435], ["O", 0.1114, 0.2149, 0.8318], ["Sc", 0.6942, 0.18, 0.1332], ["O", 0.9293, 0.5588, 0.4584], ["Sc", 0.7373, 0.2492, 0.6497], ["B", 0.2601, 0.6896, 0.3062], ["Sc", 0.0456, 0.9165, 0.9951], ["O", 0.169, 0.2328, 0.2891], ["O", 0.4168, 0.8486, 0.4342], ["O", 0.0747, 0.7303, 0.5617], ["O", 0.3498, 0.845, 0.739], ["O", 0.649, 0.204, 0.8118], ["Sc", 0.2609, 0.2421, 0.6885], ["B", 0.8015, 0.4351, 0.1864], ["O", 0.607, 0.0317, 0.1961], ["Sc", 0.2344, 0.7225, 0.0629], ["O", 0.2856, 0.0182, 0.4098], ["O", 0.0046, 0.5557, 0.2802], ["O", 0.7387, 0.3382, 0.1877], ["O", 0.7091, 0.8428, 0.3013], ["O", 0.8862, 0.1503, 0.6096], ["O", 0.017, 0.2982, 0.171], ["Sc", 0.9926, 0.2892, 0.5347], ["O", 0.1124, 0.8365, 0.1254], ["O", 0.1405, 0.0287, 0.9156], ["O", 0.5767, 0.3617, 0.3809], ["Sc", 0.0206, 0.4687, 0.1103], ["B", 0.1743, 0.1188, 0.8529], ["O", 0.7456, 0.7532, 0.5251], ["O", 0.4409, 0.9784, 0.9454], ["B", 0.8396, 0.7713, 0.8915], ["O", 0.4921, 0.3111, 0.1965], ["O", 0.6792, 0.0264, 0.9872], ["O", 0.5437, 0.2139, 0.034], ["O", 0.6965, 0.731, 0.7163], ["O", 0.7937, 0.1869, 0.9656], ["B", 0.4527, 0.8739, 0.0025], ["B", 0.1356, 0.3046, 0.2008], ["O", 0.806, 0.3593, 0.5367], ["Sc", 0.9923, 0.3359, 0.8221], ["B", 0.9158, 0.5325, 0.3461], ["B", 0.9196, 0.0503, 0.1134], ["B", 0.4321, 0.7654, 0.7563], ["O", 0.8453, 0.8143, 0.1648], ["O", 0.3829, 0.1815, 0.5939], ["O", 0.684, 0.171, 0.3128], ["Sc", 0.4041, 0.6417, 0.5385], ["B", 0.2233, 0.4408, 0.5305], ["O", 0.8523, 0.4818, 0.1019], ["O", 0.6876, 0.5644, 0.6025], ["Sc", 0.4814, 0.3084, 0.5314], ["O", 0.1487, 0.7281, 0.3246], ["O", 0.8821, 0.0037, 0.0094], ["O", 0.5559, 0.7215, 0.5532], ["O", 0.0818, 0.6257, 0.083], ["O", 0.2986, 0.6248, 0.398], ["B", 0.863, 0.9513, 0.7803], ["Sc", 0.1179, 0.6078, 0.4442], ["O", 0.1409, 0.2031, 0.56], ["O", 0.8161, 0.4795, 0.3024], ["O", 0.277, 0.1043, 0.8033], ["Sc", 0.0148, 0.7346, 0.2062], ["O", 0.1893, 0.3843, 0.1394], ["O", 0.4931, 0.499, 0.5513], ["Sc", 0.5427, 0.1043, 0.9065], ["Sc", 0.2688, 0.1928, 0.4425], ["Sc", 0.6104, 0.8481, 0.4505], ["O", 0.3858, 0.3381, 0.0174], ["O", 0.9141, 0.984, 0.4844], ["O", 0.1383, 0.798, 0.9121], ["O", 0.2646, 0.3931, 0.7915], ["O", 0.9063, 0.7775, 0.3526]]}, "run_times": ["r²SCAN and HSE06 on the channel's crystal in our DFT code (4 atoms): 11 s on 16 vCPUs (Intel Xeon).", "melt, quench and vibrations of the glass with PET-MAD, 6 runs (120 atoms): 2,685 to 4,186 s each on 4 vCPUs (AMD EPYC).", "r²SCAN relaxation of the glass in our DFT code, 6 runs (120 atoms): 204 to 570 s each on 16 vCPUs (AMD EPYC, Intel Xeon).", "levels of the glass in our DFT code, once with HSE06 and twice with dielectric-dependent PBE0, 6 runs (120 atoms): 371 to 1,030 s each on 16 vCPUs (AMD EPYC, Intel Xeon).", "melt and quench of the insulator on the channel with PET-MAD, 10 runs (302 atoms): 877 to 1,706 s each on 16 vCPUs (AMD EPYC, Intel Xeon).", "r²SCAN relaxation of the stack in our DFT code, 10 runs (392 atoms): 403 to 826 s each on 16 vCPUs (AMD EPYC, Intel Xeon)."]}